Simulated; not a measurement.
{"film": "amorphous Ga–Zn oxide (Ga:Zn = 1:2)", "defect": "one added H", "method": "Plane-wave PAW DFT in VASP 6.6.1, with the potentials In_d, Ga_d_GW, Zn, O and H, at 450 eV, in a periodic amorphous cell of about 72 metal atoms, made self-consistent at the one k-point (¼, ¼, ¼). Each run begins with a rough one in PBEsol, which in a charged cell gives a BRMIX warning, as it starts from neutral atoms. Every run is a single point at a structure that r²SCAN relaxed in our DFT code, in a cell that a learned potential had quenched. A defect's structure is a minimum from a search about one site. It needn't be the lowest there, nor its charge the stable one. The cell has one defect for about 100 O, and a uniform background cancels any charge. Its O are matched to the perfect film's by the least movement, which also names any vacant site, and a distance from the defect is from the nearest of that site and its H. r²SCAN and LAK are meta-GGAs, and HSE06 is a screened hybrid. A quadrupole coupling, as NMR sees it, is C_Q = eQV_zz/h, where V_zz is the largest principal value in size of the electric field gradient at the nucleus, with the atoms at rest and no spin. η is that tensor's asymmetry, from 0 to 1, and near 1 the sign of C_Q means little. Q is 2.85783 for ²H, −25.58 for ¹⁷O, 772 for ¹¹⁵In, 107 for ⁷¹Ga and 122 for ⁶⁷Zn, in mb (Pyykkö, Mol. Phys. 116, 1328, 2018), the last good to 8%. The cores are frozen, so their polarisation is left out. The atoms described are any H, any hydroxyl's O, the nearest metal to any H on metal and, where electrons are trapped, the nearby metal or pair of metals whose spheres gain most s electrons in r²SCAN. Beside an H, those must also match the metals that hold the electrons in our DFT code. If that leaves no O or no metal, the most changed one is added, which is that within 4 Å whose 1s level the defect moves most, up or down. In, Ga and Zn count as bonded to O within 2.65, 2.35 and 2.5 Å, and to H within 2.45, 2.2 and 2.25, and H to O within 1.3.", "film's_making": "The film is modelled by 7 cubic, periodic and stoichiometric cells of 156 atoms, with no surface and no hydrogen of their own. A learned potential cooled each from a melt, at 30 K/ps from 1,900 to 700 K, at no pressure. Most compositions were cooled more slowly, but those like this one then tend to crystallise. 1 more of this film's cells was dropped for beginning to crystallise. r²SCAN relaxed the cells to zero pressure, though a cube keeps a shear stress of about 1 GPa, and aged them: it put a vacancy (neutral, and +2) or a proton at each O, or a hydride beside each metal atom, relaxed, undid that and relaxed again, and kept any form that was over 0.04 eV lower with no O–O or metal–metal bond. A wider search can still find lower ones. A sputtered or ALD film isn't made so, and its structure may differ.", "known_errors": "Against PySCF's r²SCAN with all electrons in 11 small molecules, the gradients at In, Ga and Zn were on average 10 to 12% too small with the usual potentials, and 2 to 4% with semicore ones, which free the next s and p shells. With either they were about 4% too small at O, and 3% too large at H. In four cells of amorphous InGaZnO₄, semicore potentials raised In's by 10%, Ga's by 9% and Zn's by 4%. No value here is corrected for that. In five defects' cells with the usual potentials, a cutoff of 600 eV or four k-points moved an element's in r²SCAN by under 1% on average. No larger cell was tried, and no second code has repeated a film.", "lab_check": "Against seven measured couplings of Zn, Ga and O in crystalline oxides and hydroxides, r²SCAN's median miss was 20%, which misses our bar of 15%, LAK's 20% and HSE06's 18%. r²SCAN's were 20 to 26% too small at three Ga, 43% at the one Zn, and up to 17% too large at three O. With semicore potentials, which we tried afterwards, its median miss was 18%. We found none at In or H, or in a film.", "series": "Quadrupole couplings: added H atoms in amorphous Ga–Zn oxide (Ga:Zn = 1:2)", "cell": {"name": "cell 7, site 107", "atoms_with_no_defect": "Ga24 Zn48 O84", "side_Å": 12.62, "film's_density_g/cm³": 5.14}, "charge": "+1", "hydrogen_is": "a hydroxyl", "atoms_within_4_Å_of_the_defect_or_described_below,_by_their_numbers_in_this_cell,_xyz_in_Å": "H 156: 0.00 0.00 0.00; O 133: 0.02 0.92 -0.30; O 81: -0.70 -1.64 -0.49; Zn 48: -1.17 1.16 -1.80; Zn 58: 0.31 2.22 1.02; Ga 23: 0.29 -1.61 -2.07; Zn 36: -2.56 -0.96 0.23; O 107: -0.14 -0.90 2.64; O 75: -0.74 -0.34 -2.95; O 135: 2.11 -1.14 -1.90; O 114: -2.95 0.75 -1.01; Ga 6: -0.79 -3.25 0.38; O 138: 1.47 1.89 2.46; Zn 57: 1.46 0.10 3.15; O 150: -2.94 -0.22 2.01; O 121: 2.43 1.82 -1.92; O 92: -1.51 3.04 1.23; Ga 7: -1.73 -0.53 3.40; Zn 53: 1.04 3.11 -2.05; Ga 12: 2.49 0.35 -2.97; Zn 29: -3.16 2.24 0.42; O 145: 0.58 3.94 -0.17", "about_this_form": ["The film doesn't go back once this defect is undone, so its changes include a lasting rearrangement."], "nuclei": [{"nucleus": "²H of atom 156", "is": "a hydroxyl's H", "neighbours_(and_how_many_O_each_metal_has)": "nearest O at 0.972 and 1.85 Å; its O has Zn at 1.87 Å (4 O), Zn at 1.93 Å (4 O)", "C_Q_MHz": {"r²SCAN": 0.266, "LAK": 0.266, "HSE06": 0.268}, "η": {"r²SCAN": 0.06, "LAK": 0.06, "HSE06": 0.06}}, {"nucleus": "¹⁷O of atom 133", "is": "a hydroxyl's O", "neighbours_(and_how_many_O_each_metal_has)": "Zn at 1.87 Å (4 O), Zn at 1.93 Å (4 O); H at 0.972 Å", "from_the_defect_Å": 0.97, "in_the_perfect_film": "Zn at 1.85 Å (4 O), Zn at 1.88 Å (4 O), Zn at 1.89 Å (4 O)", "moved_from_there_Å": 0.3, "in_the_perfect_film_in_r²SCAN": {"C_Q_MHz": 3.88, "η": 0.29}, "C_Q_MHz": {"r²SCAN": 6.23, "LAK": -6.26, "HSE06": 6.37}, "η": {"r²SCAN": 0.96, "LAK": 0.93, "HSE06": 0.95}}, {"nucleus": "⁷¹Ga of atom 7", "is": "the most changed metal within 4 Å", "neighbours": "O at 1.80, 1.87, 1.89 and 1.89 Å; nearest metal Zn at 2.96 Å", "from_the_defect_Å": 3.85, "in_the_perfect_film": "O at 1.85, 1.86, 1.86 and 1.89 Å; nearest metal Zn at 2.82 Å", "moved_from_there_Å": 0.15, "in_the_perfect_film_in_r²SCAN": {"C_Q_MHz": -10.4, "η": 0.94}, "C_Q_MHz": {"r²SCAN": -11.9, "LAK": -11.9, "HSE06": -12.5}, "η": {"r²SCAN": 0.86, "LAK": 0.87, "HSE06": 0.86}}], "other_atoms_within_4_Å": {"columns": "the atom (and its neighbours), its distance from the defect in Å, C_Q in MHz in the perfect film in r²SCAN, the same here in r²SCAN, LAK and HSE06, and η here in r²SCAN", "rows": ["O 81 (Ga2Zn) 1.85 5.36 5.00 4.65 5.19 0.45", "Zn 48 (4 O) 2.44 -9.4 -5.1 -5.2 -5.1 0.53", "Zn 58 (4 O) 2.46 29.7 29.8 30.1 30.3 0.57", "Ga 23 (4 O) 2.64 -7.2 -7.4 -7.5 -7.7 0.92", "Zn 36 (5 O, was 4 O) 2.75 21.3 -6.9 -7.0 -7.0 0.34", "O 107 (GaZn2, was GaZn3) 2.80 -2.06 -3.52 -3.34 -3.68 0.86", "O 75 (Ga2Zn) 3.06 4.15 4.19 3.85 4.39 0.57", "O 135 (Ga2Zn) 3.06 6.18 6.31 5.85 6.52 0.32", "O 114 (Zn5, was Zn4) 3.20 -2.98 1.72 1.66 1.76 0.06", "Ga 6 (4 O) 3.36 17.8 -19.5 -19.4 -20.4 0.98", "O 138 (GaZn2) 3.43 5.69 5.52 5.09 5.69 0.24", "Zn 57 (4 O) 3.47 18.5 18.4 18.7 18.9 0.67", "O 150 (Ga2Zn) 3.57 4.31 4.96 4.73 5.11 0.21", "O 121 (GaZn2) 3.60 3.67 3.87 3.51 4.03 0.35", "O 92 (GaZn3) 3.61 2.79 2.44 2.39 2.48 0.96", "Zn 53 (4 O) 3.87 31.6 31.8 32.3 32.3 0.80", "Ga 12 (4 O) 3.89 11.5 11.5 11.3 11.8 0.84", "Zn 29 (4 O) 3.89 -18.5 -18.2 -18.6 -18.9 0.37", "O 145 (Ga2Zn2) 3.99 -2.68 -2.74 -2.58 -2.89 0.83"]}, "run_times": ["r²SCAN ground state, with core levels and field gradients, in VASP, 2 runs (156 to 157 atoms): 470 to 473 s each on 16 vCPUs (AMD EPYC, Intel Xeon).", "LAK ground state, with core levels and field gradients, in VASP (157 atoms): 677 s on 16 vCPUs (AMD EPYC).", "HSE06 ground state, with core levels and field gradients, in VASP (157 atoms): 2,721 s on 16 vCPUs (Intel Xeon)."]}